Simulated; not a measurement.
{"formula": "LaGa(PO4)2", "space_group": "P-3", "property": "orbital make-up of the electronic states", "method": {"name": "r²SCAN, with Löwdin's projections of the states", "program": "our DFT code", "known_error": "In our tests on 61 crystals, our DFT code and VASP agreed within 0.05 eV on a centre and 1 point on a share nine times in ten, but another choice of orbitals often changes a share by 10 to 60% of itself, and typically moves a centre by 0.1 eV, or by 0.3 for an early metal's d and 0.7 for a metal's p."}, "notes": ["Our DFT code projects the states on free atoms' orbitals, made orthogonal by Löwdin's method, and our own script averages over energy, so counts and shares are approximate.", "A shell's centre is the mean energy of the middle 80% of its filled states, over all its element's atoms, and its marks are the means around their 10% and 90% points. Its count includes its share of the bonds, so a formally empty shell has one too.", "What a shell has below the lowest energy that is counted, as in the 2s bands of N, O and F, is left out, so its count can be short.", "Energies are from the valence-band top, and states are counted down to −12 eV, or −17 for Ga 4s. A shell may have gaps between its marks, so its centre is a mean and needn't be a level. Weight in a distant band can pull a mark far out, and the centre too.", "The shares of the highest filled and the lowest empty state are means over any states that are degenerate with them. Those within 0.3 eV can differ, since a flatter band nearby can outweigh that state.", "The rest of the states lies in shells that aren't named, such as most elements' outer s, or in no orbital, as between the atoms. Most metals' empty p shells aren't projected on, so their neighbours' counts and shares take in part of that weight.", "The d shell of La is wide enough to take in part of the neighbours' states, so its weight in the filled states can be too high.", "The f shell of La is empty in the free atom, so its count is mixed in from other states, and its weight in the filled states depends much on the projection.", "r²SCAN puts the empty f levels of La too low, so their share of the lowest empty states can be too high.", "The remaining notes are on the crystal's structure and ground state.", "The gap in r²SCAN is typically 20 to 30% too narrow, by our tests."], "structure": {"cell": {"a": 4.87, "c": 6.907}, "sites": [["La", "1a", 0, 0, 0], ["Ga", "1b", 0, 0, 0.5], ["P", "2d", "1/3", "2/3", 0.255], ["O", "2d", "1/3", "2/3", 0.0326], ["O", "6g", 0.0729, 0.3366, 0.3197]], "relaxed_in": "r²SCAN", "starting_structure": "a calculated one from the Alexandria database"}, "values": {"filled_shells": {"La 5d": {"electrons_per_atom": 1.0, "centre_eV": -2.64, "lower_mark_eV": -5.4, "upper_mark_eV": -0.6}, "La 4f": {"electrons_per_atom": 0.2, "centre_eV": -1.53, "lower_mark_eV": -4.7, "upper_mark_eV": -0.3}, "Ga 4s": {"electrons_per_atom": 0.5, "centre_eV": -7.53, "lower_mark_eV": -9.1, "upper_mark_eV": -2.7}, "Ga 4p": {"electrons_per_atom": 0.8, "centre_eV": -5.43, "lower_mark_eV": -7.8, "upper_mark_eV": -2.1}, "P 3p": {"electrons_per_atom": 1.0, "centre_eV": -4.84, "lower_mark_eV": -6.7, "upper_mark_eV": -2.7}, "O 2p": {"electrons_per_atom": 4.9, "centre_eV": -2.53, "lower_mark_eV": -6.3, "upper_mark_eV": -0.5}}, "shares_within_0.3_eV_of_the_valence_band_top_percent": {"O 2p": 95, "La 5d": 2, "La 4f": 1, "the rest": 2}, "shares_within_0.3_eV_of_the_conduction_band_bottom_percent": {"La 4f": 98, "O 2p": 1}, "shares_of_the_highest_filled_state_percent": {"O 2p": 97, "La 4f": 2, "the rest": 2}, "shares_of_the_lowest_empty_state_percent": {"La 4f": 98}}, "ground_state": {"method": "r²SCAN", "program": "our DFT code", "energy_above_hull_meV_per_atom": 40, "magnetic_order": "none"}, "run_times": {"this_property": ["Our DFT code, r²SCAN single point with density of states (12 atoms, 144 k-points, 1,352-point k-mesh for the density of states): 12 s on 16 vCPUs (AMD EPYC)."]}}